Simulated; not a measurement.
{"formula": "PbSeO3", "space_group": "P2_1/m", "property": "Bader charges", "method": {"name": "r²SCAN, with Bader's analysis of the density", "program": "our DFT code", "known_error": "In our tests on over 100 crystals, our DFT code's and VASP's mean charges of an element differed by 0.01 e in the median, and by about 0.3 e at most, in perchlorates, where our DFT code's match a calculation with all the electrons."}, "notes": ["A Bader charge is not an oxidation state: in a salt it's usually smaller, and in an alloy it also counts how the atoms share the space.", "Our own script averages the atoms' charges, and gives any maximum of the density on a bond between two like atoms of a non-metal or metalloid to those atoms.", "The values leave out spin–orbit coupling.", "The remaining notes are on the crystal's structure and ground state.", "The gap in r²SCAN is typically 20 to 30% too narrow, by our tests.", "With spin–orbit coupling a gap in r²SCAN is usually too narrow, so it needn't be nearer the real one than the gap without."], "values": {"mean_charges_e": {"Pb": 1.49, "Se": 2.0, "O": -1.16}, "mean_basin_volumes_Å3": {"Pb": 21.5, "Se": 14.0, "O": 14.8}}, "structure": {"cell": {"a": 4.568, "b": 5.537, "c": 6.593, "beta": 106.62}, "sites": [["Pb", "2e", 0.1304, 0.25, 0.3019], ["Se", "2e", 0.4096, 0.25, 0.8393], ["O", "2e", 0.7917, 0.25, 0.8798], ["O", "4f", 0.2941, 0.0148, 0.6657]], "relaxed_in": "r²SCAN", "starting_structure": "a measured one from the Crystallography Open Database"}, "ground_state": {"method": "r²SCAN", "program": "our DFT code", "energy_above_hull_meV_per_atom": 0, "magnetic_order": "none"}, "run_times": {"this_property": ["Our DFT code, r²SCAN single point with Bader charges (10 atoms, 240 k-points): 16 s on 4 vCPUs (AMD EPYC)."]}}